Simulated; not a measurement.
{"formula": "Cs2SrCd2Te4", "space_group": "C2/m", "property": "lattice thermal conductivity", "of": {"temperature_K": 600}, "method": {"name": "the phonons' Boltzmann equation with three-phonon, four-phonon and isotope scattering, and wave-like tunnelling between branches, on forces from r²SCAN+rVV10", "program": "The DFT code, phono3py 4.13 and FourPhonon 1.3, with our own scripts for the force constants", "known_error": "In our tests near 300 K, some in PBEsol, crystals that were too anharmonic for this method or had imaginary modes came out at 0.3 to 4 times the measured value."}, "notes": ["The crystal is taken as perfectly ordered, and any mixing of its elements on one kind of site, as in a solid solution, would usually lower the conductivity, and greatly if their masses differ widely.", "An element's sites are numbered in the order in which the structure lists them.", "Wavevectors q are in the reciprocal axes of the conventional cell.", "The values leave out spin–orbit coupling.", "The remaining notes are on the crystal's structure and ground state.", "The gap in r²SCAN+rVV10 is typically 20 to 30% too narrow, by our tests.", "With spin–orbit coupling a gap in r²SCAN+rVV10 is usually too narrow, so it needn't be nearer the real one than the gap without."], "caution": "Some of these results are doubtful; see the notes after them.", "values": {"conductivity_W_per_m_K": null}, "structure": {"cell": {"a": 17.661, "b": 4.684, "c": 8.993, "beta": 108.89}, "sites": [["Cs", "4i", 0.1274, 0, 0.5516], ["Sr", "2a", 0, 0, 0], ["Cd", "4i", 0.3302, 0, 0.0252], ["Te", "4i", 0.205, 0, 0.1768], ["Te", "4i", 0.4822, 0, 0.2443]], "relaxed_in": "r²SCAN+rVV10", "starting_structure": "a calculated one from the Alexandria database"}, "ground_state": {"method": "r²SCAN+rVV10", "program": "dft", "energy_above_hull_meV_per_atom": 0, "magnetic_order": "none"}, "notes_on_the_results": {"notes": ["The conductivity isn't settled, since in displacements as large as thermal motion's at 600 K the cubic forces are 36.4% of the harmonic ones, and we trust force constants of the lattice at rest only up to 30%. Its phonons' widths are on average 6.5% of their frequencies. The fitted force constants give no imaginary phonon.", "The solution itself came to 0.44 W/(m K), as a mean over directions. That and the figures below may be far off, and count as no values. In our tests, crystals that were too anharmonic mostly came out at 0.4 to 0.9 times their measured conductivities, but CuI at 4 times. The force constants were fitted to the forces in 158 randomly displaced supercells, with Born charges found by perturbation theory with r²SCAN.", "By direction, the solution came to 0.38 W/(m K) along a, 0.61 along b and 0.33 along c.", "The heat capacity is 1.05 MJ/(m³ K). In displacements as large as classical thermal motion's, the cubic forces are 36% of the harmonic ones. The strongest bonds set that figure, which says little of a loosely held atom. Over all the modes, most of which carry little heat, the phonons' widths are on average 6.5% of their frequencies. Four-phonon collisions make 18% of the scattering of those that carry the heat.", "Half of the heat is carried by phonons below 27 cm⁻¹, and nine tenths below 55, in a spectrum that reaches 174. Half is carried by free paths of over 7.5 nm, in modes that hold 1.5% of the heat capacity. Half is carried by phonons that are faster than 1.3 km/s, and half by those that live longer than 5.8 ps. These medians follow whichever modes still carry the heat, so more scattering can raise them.", "By frequency, in steps of 10 cm⁻¹ from zero, the shares of the heat are 5, 30, 22, 20, 10, 5, 3 and 1%, with 4% above 80. By branch, counted from the lowest at each wavevector, the first 6 carry 25, 23, 28, 5, 4 and 2%, and the other 21 together 14%.", "These are the 8 modes with the largest shares of the heat on this mesh of 1,050 wavevectors, each with its number of equivalent wavevectors, its frequency, speed and lifetime, and their joint share: branch 3 at q = (0, 1/15, 0), ×2, 13 cm⁻¹, 2.8 km/s, 43 ps, 4.0%; branch 1 at q = (0, 1/15, 1/7), ×4, 11 cm⁻¹, 1.4 km/s, 57 ps, 2.3%; branch 3 at q = (1/5, 1/15, 0), ×4, 17 cm⁻¹, 2.7 km/s, 12 ps, 1.7%; branch 3 at q = (1/5, 0, 0), ×2, 11 cm⁻¹, 2.7 km/s, 26 ps, 1.7%; branch 3 at q = (0, 0, 1/7), ×2, 14 cm⁻¹, 2.5 km/s, 19 ps, 1.6%; branch 2 at q = (1/5, 1/15, 0), ×4, 10 cm⁻¹, 1.6 km/s, 26 ps, 1.3%; branch 2 at q = (1/5, 0, −1/7), ×2, 9 cm⁻¹, 1.5 km/s, 41 ps, 1.3%; branch 3 at q = (1/5, 1/15, −1/7), ×4, 19 cm⁻¹, 2.5 km/s, 8.4 ps, 1.1%. The modes nearest Γ also stand for the longer waves that the mesh misses, so their shares, and those of the lowest frequencies, depend on the mesh. The four-phonon rates are sampled at random, so the lifetime and share of a mode that is scattered mostly that way can be far off.", "It would be 21% higher without four-phonon scattering, the same with one isotope of each element, and 1% lower by relaxation times, which treat every collision as resisting the flow. Tunnelling between modes gives 21% of it, or 0.09 W/(m K), which is left out of the shares of the heat above. Our own correction for the longest sound waves, which phono3py's mesh samples poorly, gives 8% of the conductivity. In grains of 100 nm, whose walls scatter every phonon, it is 0.39 W/(m K), or 89% as much. That includes 0.09 W/(m K) of tunnelling, which was calculated again with the walls' scattering added to the modes' widths. Of the heat in those grains, tunnelling aside, half is carried below 29 cm⁻¹ and nine tenths below 58, and the lowest three branches carry 72%. With tunnelling, the conductivity within such a grain is 0.34 W/(m K) along a, 0.54 along b and 0.29 along c. Tunnelling isn't calculated again for the mean values without four-phonon scattering and with one isotope of each element, but is held at 0.09 W/(m K).", "By the fitted force constants, the lowest optical mode at Γ is 40 cm⁻¹, with 38% of its kinetic energy on Te (21% on Te1 and 17% on Te2), 26% on Cs, 25% on Cd and 11% on Sr; and the lowest mode of the waves that double the cell, at q = (0, 0, 1/2), is 22 cm⁻¹, moving the atoms mostly along b, with 50% of its kinetic energy on Te (35% on Te1 and 15% on Te2), 33% on Cd and 10% on Cs. Under 40 cm⁻¹ the fit can be off by tens of cm⁻¹, and can hide a weak instability. A mode can be low because its atoms are heavy, so these shares needn't show which atom is held most loosely.", "At 600 K its phonons are strongly damped. Heat then also shifts their frequencies, which is left out, and can change the value by a third or more.", "A separate calculation of its harmonic spectrum, by frozen waves, found no imaginary mode at its own wavevectors."]}, "run_times": {"this_property": ["Drawing of randomly displaced supercells: 2 s on 4 vCPUs (AMD EPYC).", "r²SCAN+rVV10 single point, 162 runs: from 6 s (45 atoms, 4 k-points) to 52 s (27 atoms, 18 k-points) on 16 vCPUs, summing to 57 min.", "r²SCAN DFPT permittivity and Born charges with their ground state (9 atoms, 48 k-points, further k-points of its own for the field's response): 2.2 min on 16 vCPUs (Intel Xeon).", "phono3py and FourPhonon, phonon Boltzmann transport with three-phonon scattering and randomly sampled four-phonon processes, after a fit of force constants to given forces (9 atoms, 1,050 three-phonon q-points): 4.2 min on 16 vCPUs (Intel Xeon).", "Together these used 17 vCPU-hours."]}}